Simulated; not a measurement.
{"material": "amorphous As₄₅Ge₁₉Se₃₆", "family": "selector and phase-change alloys", "design": {"base": "As", "second": "Ge", "second_percent": 19, "third": "Se", "third_percent": 36, "fourth": null, "fourth_percent": 0}, "nominal_atomic_percent": {"As": 45.0, "Ge": 19.0, "Se": 36.0}, "method": "One cell of this glass, which learned potentials quenched from the melt and DFT then relaxed. One cell's values scatter about the glass's. The melts were cooled under a load, which was chosen to bring six trial glasses near their measured densities. So fast a quench leaves more disorder than a real glass has, and the composition may really crystallise or unmix. VASP then calculated the cells in r²SCAN+rVV10 at one k-point, without spin. A cell counts as relaxed if no force is over 0.15 eV/Å. A learned potential proposes how the ions follow a strain or a field, and directions in which it slides are pinned. That can leave one cell's modulus a fifth too high. The moduli are Voigt's averages, an upper bound. Neighbours are counted within 0.4 Å of the sum of their covalent radii but not across four-membered rings, and their means are over the atoms. The mean bond length averages each kind of bond's median. The formation energy is from the elements' crystals and molecules, whose runs had their own cutoff and k-meshes, with no correction. The electrons' responses are plain r²SCAN's. The spectrum is of independent electrons on a finer mesh, with the empty bands raised by HSE06's shift. Tauc's line is fitted where α is 100,000 to 400,000 per cm. The index is at 1550 nm, from that spectrum alone. The index leaves out the defects' absorption, below the Tauc gap or under 0.25 eV in r²SCAN. A nearly gapless cell's index can be a fifth from the others'.", "check_against_measurements": {"summary": "Against measurements on chalcogenide films and glasses, this method's mean error, and its root-mean-square error in a change, were: density 3% low and 4% (32 cases, and 1 with no value); Young's modulus 14% low and 20% (32 cases); index 7% high and 11% (18 cases); dielectric constant κ 4% high and 24% (8 cases, and 2 with no value); Tauc gap 22% low and 29% (27 cases). Over amorphous materials of all sorts, they were 1% high and 2% for 50 bond lengths, and 1% high and 13% for 53 coordination numbers. Between like materials the Tauc gap did no better than predicting no change. There were too few cases to judge dielectric constant κ. No formation energy or thermal conductivity was compared.", "properties": {"density": {"bar": "met", "least_change_taken_as_resolved": "10%"}, "Young's modulus": {"bar": "missed, with an error in a change of 20%, against a bar of 13% and 44% for predicting no change", "least_change_taken_as_resolved": "22%"}, "refractive index": {"bar": "missed, with an error in a change of 11%, against a bar of 3.5% and 22% for predicting no change", "least_change_taken_as_resolved": "13%"}, "mean bond length": {"bar": "missed, with an error in a change of 2.7% among films, against a bar of 2% and 22% for predicting no change", "least_change_taken_as_resolved": "4%"}, "mean coordination number": {"bar": "missed, with an error in a change of 13% (15% among films), against a bar of 10% and 69% for predicting no change", "least_change_taken_as_resolved": "17%"}}, "failed": {"Tauc gap, between like materials": "an error in a change of 29%, against a bar of 9% and 24% for predicting no change"}}, "atoms_in_the_cell": {"As": 44, "Ge": 19, "Se": 35}, "density_g_per_cm3": 4.624, "youngs_modulus_gpa": 25.285, "mean_coordination": 2.837, "mean_bond_length_angstrom": 2.446, "formation_energy_ev_per_atom": -0.043, "static_dielectric_constant": 13.513, "refractive_index": 3.183, "tauc_gap_ev": 1.261, "bulk_modulus_gpa": 17.673, "shear_modulus_gpa": 10.021, "electronic_dielectric_constant": 9.934, "hse06_gap_between_levels_at_gamma_ev": 0.836, "failures": [], "structure_from_the_learned_potential": {"cubic_cell_side_angstrom": 13.877, "positions_angstrom": {"As": [[10.086, 1.321, 9.409], [12.272, 0.567, 12.849], [5.75, 4.013, 2.557], [2.007, 5.488, 9.227], [4.954, 5.761, 11.99], [2.724, 7.87, 9.484], [8.149, 9.062, 10.881], [6.535, 7.906, 9.407], [1.773, 6.627, 3.09], [12.673, 11.204, 2.575], [11.098, 12.844, 3.508], [6.053, 9.984, 8.174], [1.066, 12.027, 3.078], [0.158, 12.696, 13.174], [11.987, 2.978, 9.378], [4.646, 8.056, 11.009], [12.014, 12.447, 5.793], [1.235, 8.096, 11.447], [1.573, 2.898, 3.128], [4.888, 1.46, 10.37], [1.301, 1.856, 0.974], [13.518, 13.211, 9.206], [4.719, 9.35, 6.149], [10.672, 8.322, 1.059], [9.563, 5.577, 9.798], [3.497, 2.585, 0.012], [4.933, 2.473, 8.065], [12.889, 10.735, 0.144], [11.938, 1.305, 3.778], [13.416, 8.524, 5.8], [4.248, 6.5, 0.356], [1.88, 7.237, 0.656], [2.581, 9.554, 0.981], [7.089, 9.309, 13.205], [10.761, 4.046, 11.27], [0.24, 5.824, 10.933], [7.354, 2.189, 7.731], [11.533, 13.601, 10.64], [0.07, 8.389, 3.327], [10.928, 7.888, 5.776], [2.134, 9.803, 3.387], [4.968, 3.506, 4.844], [3.473, 4.423, 1.692], [8.961, 10.083, 0.83]], "Ge": [[8.246, 10.306, 6.973], [5.158, 1.793, 1.651], [2.442, 13.725, 1.751], [6.929, 13.693, 7.725], [0.547, 11.67, 10.907], [5.622, 12.517, 0.399], [3.055, 13.834, 9.661], [6.578, 8.504, 4.815], [3.093, 13.253, 7.234], [0.596, 12.691, 5.437], [8.932, 6.946, 11.701], [9.666, 2.192, 3.414], [7.201, 2.583, 5.334], [11.827, 6.101, 7.265], [5.05, 9.082, 1.187], [5.467, 5.527, 6.273], [0.196, 4.817, 2.628], [10.581, 11.346, 13.336], [10.968, 4.928, 1.892]], "Se": [[6.452, 13.543, 10.051], [11.695, 0.928, 6.142], [11.019, 3.841, 7.346], [3.734, 7.189, 6.296], [4.155, 0.394, 3.296], [2.913, 11.607, 10.547], [10.361, 11.542, 10.907], [9.767, 2.994, 1.166], [9.326, 6.636, 2.069], [1.012, 1.123, 10.064], [0.228, 6.334, 6.609], [6.557, 11.464, 12.389], [12.907, 5.162, 0.543], [5.353, 4.786, 8.579], [6.86, 0.651, 0.437], [8.948, 4.082, 4.678], [5.262, 12.873, 6.207], [7.305, 5.922, 13.1], [7.53, 6.692, 6.068], [8.958, 12.524, 7.447], [10.389, 13.622, 0.156], [1.805, 11.249, 6.888], [13.465, 9.554, 10.444], [2.354, 4.688, 11.478], [12.095, 4.86, 4.003], [7.851, 0.731, 3.982], [3.364, 12.874, 13.621], [5.857, 7.498, 2.809], [11.031, 7.477, 12.726], [11.597, 6.854, 9.516], [8.203, 10.187, 4.602], [9.025, 2.346, 11.287], [10.246, 9.205, 7.683], [5.767, 11.168, 2.3], [1.697, 0.859, 5.97]]}}, "structure_relaxed_by_dft": {"cubic_cell_side_angstrom": 13.876, "positions_angstrom": {"As": [[10.148, 1.348, 9.397], [12.36, 0.537, 12.843], [5.943, 4.054, 2.615], [1.952, 5.462, 9.337], [5.005, 5.688, 11.925], [2.672, 7.849, 9.591], [8.15, 9.179, 10.599], [6.501, 7.888, 9.318], [1.805, 6.58, 3.102], [12.699, 11.206, 2.533], [11.065, 12.799, 3.405], [5.992, 9.985, 8.149], [1.083, 12.07, 2.993], [0.165, 12.586, 13.166], [12.004, 3.066, 9.431], [4.678, 8.015, 11.033], [11.994, 12.383, 5.684], [1.19, 8.095, 11.564], [1.287, 2.736, 3.112], [4.829, 1.432, 10.431], [1.375, 1.978, 0.831], [13.478, 13.111, 9.15], [4.721, 9.401, 6.081], [10.626, 8.323, 1.06], [9.555, 5.64, 9.712], [3.676, 2.772, 13.876], [4.89, 2.453, 8.105], [12.838, 10.63, 0.103], [11.898, 1.291, 3.653], [13.519, 8.529, 5.762], [4.378, 6.516, 0.333], [1.98, 7.21, 0.667], [2.637, 9.579, 0.909], [7.02, 9.194, 13.315], [10.618, 4.092, 11.276], [0.213, 5.795, 11.083], [7.311, 2.162, 7.805], [11.537, 13.574, 10.638], [0.112, 8.401, 3.266], [11.001, 7.925, 5.792], [2.184, 9.82, 3.312], [4.96, 3.547, 4.849], [3.707, 4.567, 1.685], [8.909, 10.101, 0.856]], "Ge": [[8.255, 10.237, 7.079], [5.242, 1.873, 1.672], [2.45, 0.006, 1.72], [6.933, 13.651, 7.784], [0.538, 11.604, 10.878], [5.676, 12.549, 0.528], [3.041, 13.773, 9.666], [6.594, 8.503, 4.8], [3.091, 13.239, 7.238], [0.59, 12.67, 5.366], [8.92, 7.123, 11.525], [9.597, 2.165, 3.411], [7.157, 2.575, 5.404], [11.928, 6.084, 7.197], [5.186, 9.355, 1.29], [5.46, 5.554, 6.288], [0.154, 4.78, 2.629], [10.536, 11.347, 13.331], [10.913, 4.968, 1.892]], "Se": [[6.425, 13.532, 10.123], [11.747, 0.886, 6.05], [11.086, 3.828, 7.313], [3.739, 7.248, 6.37], [4.124, 0.549, 3.313], [2.909, 11.532, 10.535], [10.258, 11.578, 10.923], [9.66, 3.05, 1.172], [9.227, 6.646, 2.001], [0.957, 1.04, 10.015], [0.333, 6.323, 6.543], [6.502, 11.364, 12.511], [12.861, 5.245, 0.554], [5.325, 4.773, 8.603], [6.913, 0.684, 0.426], [8.96, 4.015, 4.765], [5.282, 12.898, 6.208], [7.39, 5.682, 12.708], [7.533, 6.69, 6.059], [8.971, 12.473, 7.589], [10.477, 13.63, 0.168], [1.778, 11.24, 6.896], [13.394, 9.504, 10.496], [2.272, 4.617, 11.588], [12.034, 4.903, 3.997], [7.76, 0.721, 4.016], [3.436, 12.89, 13.687], [5.815, 7.551, 2.797], [10.975, 7.511, 12.699], [11.711, 6.731, 9.482], [8.244, 10.192, 4.701], [8.968, 2.298, 11.238], [10.17, 9.009, 7.842], [5.703, 11.374, 2.563], [1.666, 0.834, 5.993]]}}, "run_times": ["melt and quench on a learned NEP in LAMMPS, and an anneal on PET-MAD-S 1.6, 6 runs (98 to 102 atoms): 899 to 1,220 s each on 4 vCPUs (AMD EPYC, Intel Xeon).", "r²SCAN+rVV10 relaxation in VASP, 6 runs (98 to 102 atoms): 329 to 1,824 s each on 16 vCPUs (AMD EPYC, Intel Xeon).", "r²SCAN response to a field in VASP, 4 runs (98 to 102 atoms): 1,366 to 2,480 s each on 16 vCPUs (AMD EPYC, Intel Xeon).", "r²SCAN+rVV10 force constants in VASP, 4 runs (98 to 102 atoms): 426 to 891 s each on 16 vCPUs (AMD EPYC, Intel Xeon).", "r²SCAN+rVV10 elastic constants in VASP, 6 runs (98 to 102 atoms): 579 to 1,179 s each on 16 vCPUs (AMD EPYC, Intel Xeon).", "HSE06 levels in VASP, 4 runs (98 to 102 atoms): 172 to 239 s each on 16 vCPUs (AMD EPYC).", "r²SCAN optical spectrum in VASP, 4 runs (98 to 102 atoms): 527 to 850 s each on 16 vCPUs (AMD EPYC, Intel Xeon)."]}